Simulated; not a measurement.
{"series": "the Si 2p line of Si that is bonded to two O, one H and one Si at an interface, from that of the Si there, by the stack", "what_changes": "the stack, and the atom's own place and strain", "about": "These values are gathered from the members' own records, and the series may have further members that aren't given here. A pair of members is compared in the methods that have both. The methods disagree on it if two put it in opposite orders, each by more than any stated margin, and it's otherwise too close to tell if one is within that margin. Signs are counted likewise. A percentage is null where the mean size is within the margin. Agreement between methods doesn't show that they're right.", "quantities": [{"quantity": "its shift, in eV", "methods_and_checks": ["XPS binding energies by ΔSCF in VASP 6.6.1, with plane waves to 420 eV and PAW potentials, in the screened hybrid HSE06, the meta-GGA r²SCAN and the GGA PBEsol, each self-consistent. A binding energy is the total energy with one core electron taken from one atom, less the ground state's, with the atoms held. The valence electrons relax about the hole. The hole is spherical and has no spin, and the other core electrons are frozen, so there are no multiplets, spin–orbit splittings, satellites or widths. The structures were relaxed beforehand in our DFT code's HSE06. The runs have the one k-point (¼, ¼, ¼). The electron leaves the cell, and the hole's periodic images are removed by this study's own solution of Komsa and Pasquarello's model, with the layers' calculated optical permittivities. That leaves a lone hole at its nearest interface, with the thick layer on each side going on for ever, and with any layer of under 8.5 Å between them as it is. No layer has free carriers. Each binding energy is calculated as a difference from the same line in a gas, and put on an absolute scale by the measured Si 2p at 107.3 eV in SiH₄ (as given in Ozaki, arXiv:1607.05544, 2016). A shift uses no measured value. The valence edge of Si is its bulk's, at the layer's middle in the clean stack, in each functional's own bands, and a crystal's includes spin–orbit coupling. Its distance from this cell's last filled level is our DFT code's, with r²SCAN's for PBEsol. A measurement from the Fermi level is higher by that level's height over the edge. Against measurements, this study's HSE06 values (r²SCAN's at metals) were off on average by 0.32 eV (28.4%) in 55 shifts of atoms at interfaces or defects (with the right sign in 50 of the 51 of 0.3 eV or more), 0.33 eV (12.1%) in 16 shifts between layers (with the right sign in 16 of the 16 of 0.3 eV or more) and 0.42 eV (42% of a typical shift of 1 eV) in 38 lines counted from another element's or from a metal's Fermi level. Our marks are 25% with nine right signs in ten for each of the first two groups, and 0.5 eV for the third. By those, the first misses. Without GeO₂'s values, whose miss led us to change Ge's PAW file, the first group was 0.29 eV (26.6%) off, and the first misses. 49 more measured values have no calculated one. A measured peak's assignment to a bonding is itself often inferred, and some were measured on another shell, as Ga's and Ge's 3d. Of the shifts in the first two groups, Si's 36 were 0.20 eV (10.8%) off. As a test of the frozen core, HSE06's shifts between gas molecules were set against all-electron ΔSCF in PySCF: Si 2p was, on average over 5 shifts, 0.26 eV (12%) too large. Each value is one atom's, in one small model, and atoms of one bonding differ by a few tenths of an eV in a glass. The core is frozen but for the hole."], "members": [{"member": "Si122 in a stack of SiO₂ on Si(110), 1.4 Å into the amorphous SiO₂ from interface 1", "HSE06": 1.9, "r²SCAN": 1.99, "PBEsol": 1.74}, {"member": "Si133 in a stack of SiO₂ on Si(001) (model 2), 0.9 Å into the amorphous SiO₂ from interface 1", "HSE06": 2.35, "r²SCAN": 2.41, "PBEsol": 2.13}, {"member": "Si146 in a stack of SiO₂ on Si(111), 1.4 Å into the amorphous SiO₂ from interface 1", "HSE06": 2.08, "r²SCAN": 2.16, "PBEsol": 1.89}], "agreement": {"margin": 0.1, "all methods": {"on_each_member's_sign": {"agree": 3, "disagree": 0}, "on_each_pair's_order": {"agree": 3, "disagree": 0}}, "r²SCAN against HSE06": {"on_each_member's_sign": {"agree": 3, "disagree": 0}, "on_each_pair's_order": {"agree": 3, "disagree": 0}, "mean_difference": 0.0767, "mean_absolute_difference_as_percent_of_the_mean_size": 3.6, "mean_absolute_difference_in_changes_between_members_as_percent_of_their_mean_size": 6.7}, "PBEsol against HSE06": {"on_each_member's_sign": {"agree": 3, "disagree": 0}, "on_each_pair's_order": {"agree": 3, "disagree": 0}, "mean_difference": -0.19, "mean_absolute_difference_as_percent_of_the_mean_size": 9.0, "mean_absolute_difference_in_changes_between_members_as_percent_of_their_mean_size": 13.3}}}]}